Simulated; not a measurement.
{"formula": "Ca4NiO6", "space_group": "R-3c", "property": "point defect", "of": {"defect": "Ca vacancy", "site": ["Ca", "6a", 0, 0, 0.25]}, "method": {"name": "HSE06 supercell at one k-point, with the atoms held where r²SCAN left them after a search in PBEsol, and corrected for its size", "program": "VASP 6.6.1, with our DFT code for the band gap and the permittivities, and pydefect 0.10.1 for the correction"}, "notes": ["VASP then ran HSE06 on six of the defect's structures and on the perfect cell, with the atoms held. Those are the states that were stable in r²SCAN or might become so, and the hybrid hasn't tested any other charge. The valence-band top is the perfect cell's highest level, moved by r²SCAN's step from its k-point to the true top, and the gap of 3.0 eV is HSE06's by our DFT code.", "At a charge of 0 or above, the vacancy's holes can bond the anions around it in many ways. So further starting structures brought those anions together, or moved one towards the empty site. The most promising new structures, if any, were also relaxed in r²SCAN, and count where it finds them clearly lower. A still lower one isn't ruled out. This method has missed carriers that trap themselves on low-spin Co in its oxides, so it may miss one on Ni here, and a level near a band edge may in truth be deeper.", "Only the nearest neighbours are listed, so longer bonds may be left out. The host's Ni may turn high-spin beside a defect, which wasn't sought, so lower states may have been missed.", "In such a compound of Ni, HSE06's gap may be too wide as well as too narrow, and the levels' depths err with it.", "The remaining notes are on the crystal's structure and ground state.", "The gap in r²SCAN is typically 20 to 30% too narrow, by our tests."], "caution": "Some of these results are doubtful; see the notes after them.", "values": {"host_band_gap_eV": 3.04, "stable_charges": [2, 0, -2], "transition_levels": [{"charges": "+2/0", "above_valence_band_eV": 0.89, "below_conduction_band_eV": 2.15}, {"charges": "0/-2", "above_valence_band_eV": 1.23, "below_conduction_band_eV": 1.81}]}, "structure": {"cell": {"a": 9.093, "c": 11.075}, "sites": [["Ca", "6a", 0, 0, 0.25], ["Ca", "18e", 0.3714, 0, 0.25], ["Ni", "6b", 0, 0, 0], ["O", "36f", 0.0296, 0.1846, 0.4006]], "relaxed_in": "r²SCAN", "starting_structure": "a guess, made by putting other elements into another crystal's structure, and relaxing or resizing it with learned potentials"}, "ground_state": {"method": "r²SCAN", "program": "our DFT code", "energy_above_hull_meV_per_atom": 0, "magnetic_order": "none"}, "notes_on_the_results": {"notes": ["Charges from +2 to −2 were calculated, in a supercell of 88 atoms whose images lie 11.1 Å apart. There, at one mean-value k-point, away from Γ, VASP relaxed 23 defect structures with PBEsol, and then, with r²SCAN, the best at each charge that the defect held. A relaxation stops, often at its first step in the second functional, once it is predicted to gain under 4 meV more in the first or 8 meV in the second, and that gain is counted. One that runs out of steps may have up to 50 meV left. The size correction (after Kumagai and Oba) uses a static permittivity of 15.2 to 16.2 by axis. Of two sites it is on the one that is lowest at a charge of −2, by 0.64 eV in PBEsol. Its other charges were started only there, and on another site its levels may differ.", "As the Fermi level rises through the gap, the defect's charge goes from +2 to 0, then −2. (+2/0) lies 0.89 eV above the valence-band top and 2.15 eV below the conduction-band bottom. It takes more than one electron at once (negative U), and there the charge +1 lies 0.38 eV higher. (0/−2) lies 1.23 eV above the valence-band top and 1.81 eV below the conduction-band bottom. It takes more than one electron at once (negative U), and there the charge −1 lies 0.13 eV higher.", "Counting from the valence-band top, the study from r²SCAN's energies, in the same gap, has (+2/0) at 0.82 eV; (0/−1) at 0.95 eV; (−1/−2) at 1.35 eV. Not all of that study's levels are settled.", "At a charge of −2, its 6 nearest O (at first 2.28 Å away) move about 0.05 Å outwards, and its 2 nearest Ni (at first 2.77 Å away) move by under 0.05 Å on average. At a charge of 0, its 6 nearest O (at first 2.28 Å away) move by up to 0.2 Å outwards and 0.7 Å inwards, and its 2 nearest Ni (at first 2.77 Å away) move by under 0.05 Å on average, and two O have formed a bond of 1.47 Å. At a charge of +2, one O atom nearby moves 1.0 Å towards the site, and then has 1 O at 1.47 Å, while 2 other O atoms move 0.5 to 0.9 Å towards the site, and 4 atoms have between them formed 2 O–O bonds of 1.47 Å.", "At a charge of −1, HSE06 leaves a force of 1.1 eV/Å, net of any in the perfect cell, on an atom of a localised state that misses being stable by 0.13 eV, so that state might gain up to some tenths of an eV by relaxing."], "on_the_method": {"known_error": "This sort of defect wasn't checked systematically, but donors' levels deeper than 0.1 eV were 0.3 eV from measured ones on average, and anion vacancies' 0.5 eV."}}, "run_times": {"this_property": ["Our DFT code, r²SCAN single point (22 atoms, 32 k-points): 10 s on 4 vCPUs (Intel Xeon).", "Our DFT code, HSE06 single point (22 atoms, 32 k-points): 48 s on 16 vCPUs (Intel Xeon).", "Our DFT code, r²SCAN single point with band energies (22 atoms, 108 k-points, bands at 4 k-points): 24 s on 4 vCPUs (Intel Xeon).", "Our DFT code, r²SCAN DFPT Γ-point phonons, permittivity and Born charges with their ground state (22 atoms, 54 k-points, further k-points of its own for the field's response): 97 s on 16 vCPUs (Intel Xeon).", "pydefect, finite-size charge corrections, 32 runs: 2 to 3 s each on 4 vCPUs, summing to 74 s.", "Its runs, timed or not, include those on the perfect crystal, and the semilocal search for the defect's structures."]}}